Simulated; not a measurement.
{"formula": "Ti2CuGa", "space_group": "P4/mmm", "property": "optical response and colour of a metal", "method": {"name": "r²SCAN", "program": "dft", "known_error": "In our tests on 21 metals, its reflectance near 633 nm missed the measured one by 4 percentage points in the median, but by 19 to 28 in copper, TiN and AuAl₂, and in an earlier test by 38 in VN."}, "notes": ["The spectrum is that of independent particles, without local fields or spin–orbit coupling. The free electrons' damping isn't calculated, but taken as 0.1 eV. The transitions between bands are smeared by 0.1 eV, and their lifetimes, which would smooth peaks and dips, are left out.", "A reflectance is a flat surface's at normal incidence, and the colour is that of its mirror reflection in daylight. They and ε are means over polarisations. The film is free-standing and has that mean ε, and the sunlight is AM1.5G. The sphere is far smaller than the wavelength, and a value for a range is a mean over photon energy.", "r²SCAN puts the filled d bands of Cu too high, so any transitions from them begin too low, in a true metal by some tenths of an eV. These are the figures of the magnetic order that is given, and can change much with that order. The plasma energy and colour can be far off if the moments are false.", "The lowest plasmon is taken as the first energy at which ε₁ rises through zero with an ε₂ under 2, or under 5 if that zero is sharp. The strongest peak of energy loss can lie far higher. Over 8 eV ε₁ often grazes zero, so the plasmon can be many eV wide, and another zero could have counted. Its energy hasn't been tested against measurement.", "The remaining notes are on the crystal's structure and ground state.", "r²SCAN can give a metal moments that are too large, or that the real one lacks, and can choose the wrong order."], "caution": "The crystal's structure or ground state is in some doubt; see the notes after the results.", "values": {"unscreened_plasma_energy_of_free_electrons_eV": 4.72, "least_unscreened_plasma_energy_over_polarisations_eV": 3.75, "polarisation_of_plasmon_and_onset": "across c", "lowest_plasmon_eV": 15.9, "interband_onset_eV": null, "reflectance_percent": {"450 nm": 48, "550 nm": 49, "633 nm": 48, "650 nm": 48}, "permittivity_at_633_nm": {"ε1": 2.0, "ε2": 16}, "interband_ε2": {"0.5 eV": 59, "0.75 eV": 30, "1 eV": 25, "1.25 eV": 20, "1.5 eV": 18, "2 eV": 15, "3 eV": 11, "5 eV": 9.4}, "colour_CIELAB": {"L*": 76, "a*": -3, "b*": 1, "C*": 3}, "sunlight_absorbed_by_an_opaque_piece_percent": 44, "daylight_through_a_10_nm_film_percent": 27, "width_of_hyperbolic_range_eV": 0.0, "absorption_of_a_small_sphere_in_water_um2_per_um3": {"400 to 700 nm": 17, "700 to 1350 nm": 7.1}, "mean_interband_ε2_from_800_to_2500_nm": 27}, "structure": {"cell": {"a": 3.942, "c": 3.844}, "sites": [["Ti", "2e", 0, 0.5, 0.5], ["Cu", "1a", 0, 0, 0], ["Ga", "1c", 0.5, 0.5, 0]], "relaxed_in": "r²SCAN", "starting_structure": "a calculated one from the Alexandria database"}, "ground_state": {"method": "r²SCAN", "program": "dft", "energy_above_hull_meV_per_atom": 28, "magnetic_order": "ferromagnetic", "kind_of_order_is_decided_in_this_method": false}, "notes_on_the_results": {"notes": ["The free electrons' plasma energy is 4.72 eV (5.1 across c and 3.8 along c). The plasmon is given for light polarised across c, where the crystal conducts best. That polarisation's ε₁ first rises through zero at 1.71 eV, but with an ε₂ of 14 that is too damped to count as a plasmon. The lowest zero that is sharp, or has little loss, is the plasmon at 15.90 eV.", "Up to 8 eV, the mean ε₂ of the transitions between bands has a local peak of 11 at 5.5 eV. For light polarised across c, the ε₂ of the transitions between bands is already over 1 at 0.3 eV, the lowest energy that is looked at, so no onset is given. A clear window, in which it stays under 1 just above the plasmon, is looked for only where the plasmon lies under 5 eV.", "At 633 nm, by axis, ε is 3.7 + 15i across c and −1.5 + 17i along c. Depending on the polarisation, it reflects 45% across c and 53% along c, a contrast of 7 points by the unrounded values.", "The absorption of a small sphere of it in water has no strong, clear peak between 0.5 and 5 eV, but rises to 40 μm² per μm³ by 5 eV. The sphere's plasmon needs ε₁ near −3.5 and a small ε₂.", "From 5.45 eV to 6.50 eV, ε₁ is negative for one polarisation and positive for another, and that is the widest of several such stretches. But to count as hyperbolic it has to be larger in size than ε₂ in both, and no such range is 0.05 eV wide. Within that stretch it comes nearest at 6.02 eV, where ε is −1.8 + 12i across c and 1.5 + 9.4i along c.", "The remaining notes are on the crystal's structure and ground state.", "The magnetic order is undecided, since the lowest states are too close to rank with confidence."]}, "run_times": {"this_property": ["r²SCAN single point with independent-particle optics (4 atoms, 3,456 k-points, 59 bands, k·p interpolation between the k-points, spin-polarised): 2.0 min on 4 vCPUs (AMD EPYC)."]}}